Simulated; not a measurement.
{"formula": "Zr6FeZn2", "space_group": "P-62m", "property": "Bader charges", "method": {"name": "r²SCAN, with Bader's analysis of the density", "program": "our DFT code", "known_error": "In our tests on over 100 crystals, our DFT code's and VASP's mean charges of an element differed by 0.01 e in the median, and by about 0.3 e at most, in perchlorates, where our DFT code's match a calculation with all the electrons."}, "notes": ["A Bader charge is not an oxidation state: in a salt it's usually smaller, and in an alloy it also counts how the atoms share the space.", "Our own script averages the atoms' charges, and gives any maximum of the density on a bond between two like atoms of a non-metal or metalloid to those atoms.", "Electrons between the atoms, as in an electride, count as an atom's unless the density has a maximum there.", "The remaining notes are on the crystal's structure and ground state.", "r²SCAN puts the magnetic metals Cr, Fe and Co too low in energy beside many of their compounds, so one that has been made can seem unstable, most of all where that element is among its competing phases.", "r²SCAN can give a metal moments that are too large, or that the real one lacks, and can choose the wrong order."], "caution": "The crystal's structure or ground state is in some doubt; see the notes after the results.", "structure": {"cell": {"a": 7.903, "c": 3.286}, "sites": [["Zr", "3f", 0.3974, 0, 0], ["Zr", "3g", 0.7497, 0, 0.5], ["Fe", "1a", 0, 0, 0], ["Zn", "2d", "1/3", "2/3", 0.5]], "relaxed_in": "r²SCAN", "starting_structure": "a calculated one from the Alexandria database"}, "values": {"mean_charges_e": {"Zr": 0.79, "Fe": -1.94, "Zn": -1.4}, "mean_basin_volumes_Å3": {"Zr": 18.7, "Fe": 20.5, "Zn": 22.7}}, "ground_state": {"method": "r²SCAN", "program": "our DFT code", "energy_above_hull_meV_per_atom": 52, "magnetic_order": "ferromagnetic", "kind_of_order_is_decided_in_this_method": false}, "notes_on_the_results": {"notes": ["The remaining notes are on the crystal's structure and ground state.", "The magnetic order is undecided, since the lowest states are too close to rank with confidence."]}, "run_times": {"this_property": ["Our DFT code, r²SCAN single point with Bader charges (9 atoms, 735 k-points, spin-polarised): 2.2 min on 4 vCPUs (AMD EPYC)."]}}